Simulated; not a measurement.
{"formula": "C13H13BrO3S", "space_group": "P-1", "property": "orbital make-up of the electronic states", "method": {"name": "r²SCAN+rVV10, with Löwdin's projections of the states", "program": "our DFT code", "known_error": "In our tests on 61 crystals, our DFT code and VASP agreed within 0.05 eV on a centre and 1 point on a share nine times in ten, but another choice of orbitals often changes a share by 10 to 60% of itself, and typically moves a centre by 0.1 eV, or by 0.3 for an early metal's d and 0.7 for a metal's p."}, "notes": ["Our DFT code projects the states on free atoms' orbitals, made orthogonal by Löwdin's method, and our own script averages over energy, so counts and shares are approximate.", "A shell's centre is the mean energy of the middle 80% of its filled states, over all its element's atoms, and its marks are the means around their 10% and 90% points. Its count includes its share of the bonds, so a formally empty shell has one too.", "What a shell has below the lowest energy that is counted, as in the 2s bands of N, O and F, is left out, so its count can be short.", "Energies are from the valence-band top, and states are counted down to −12 eV. A shell may have gaps between its marks, so its centre is a mean and needn't be a level. Weight in a distant band can pull a mark far out, and the centre too.", "The shares of the highest filled and the lowest empty state are means over any states that are degenerate with them. Those within 0.3 eV can differ, since a flatter band nearby can outweigh that state.", "The rest of the states lies in shells that aren't named, such as most elements' outer s, or in no orbital, as between the atoms.", "These states are calculated without spin–orbit coupling, which would split Br 4p.", "The remaining notes are on the crystal's structure and ground state.", "In a crystal of molecules, the gap in r²SCAN+rVV10 was typically 35 to 45% narrower than by G₀W₀ in our tests."], "structure": {"cell": {"a": 7.313, "b": 9.872, "c": 9.888, "alpha": 98.41, "beta": 101.9, "gamma": 109.57}, "sites": [["C", "2i", 0.0591, 0.155, 0.1399], ["C", "2i", 0.0807, 0.6163, 0.8264], ["C", "2i", 0.086, 0.6228, 0.1846], ["C", "2i", 0.0968, 0.4738, 0.8126], ["C", "2i", 0.1147, 0.4073, 0.1619], ["C", "2i", 0.1132, 0.2511, 0.5394], ["C", "2i", 0.1356, 0.8695, 0.8471], ["C", "2i", 0.1586, 0.7829, 0.1927], ["C", "2i", 0.1889, 0.2964, 0.1438], ["C", "2i", 0.2108, 0.7586, 0.8307], ["C", "2i", 0.2953, 0.3896, 0.6211], ["C", "2i", 0.3033, 0.521, 0.5561], ["C", "2i", 0.3115, 0.8768, 0.3303], ["H", "2i", 0.0267, 0.7298, 0.4655], ["H", "2i", 0.0292, 0.8166, 0.178], ["H", "2i", 0.1101, 0.0642, 0.1279], ["H", "2i", 0.1078, 0.1575, 0.5873], ["H", "2i", 0.1206, 0.2219, 0.4302], ["H", "2i", 0.1748, 0.5519, 0.563], ["H", "2i", 0.2286, 0.8096, 0.1069], ["H", "2i", 0.2958, 0.4923, 0.4436], ["H", "2i", 0.3396, 0.3189, 0.1322], ["H", "2i", 0.3626, 0.7808, 0.8217], ["H", "2i", 0.4331, 0.3675, 0.6253], ["H", "2i", 0.4415, 0.6175, 0.6085], ["H", "2i", 0.4515, 0.0775, 0.4369], ["O", "2i", 0.2167, 0.5536, 0.1691], ["O", "2i", 0.348, 0.0179, 0.3431], ["O", "2i", 0.392, 0.8248, 0.4195], ["S", "2i", 0.3115, 0.4336, 0.8122], ["Br", "2i", 0.3009, 0.0668, 0.8515]], "relaxed_in": "r²SCAN+rVV10", "starting_structure": "a measured one from the Crystallography Open Database"}, "values": {"filled_shells": {"C 2p": {"electrons_per_atom": 2.7, "centre_eV": -5.02, "lower_mark_eV": -9.0, "upper_mark_eV": -1.4}, "H 1s": {"electrons_per_atom": 0.6, "centre_eV": -5.26, "lower_mark_eV": -9.4, "upper_mark_eV": -2.8}, "O 2p": {"electrons_per_atom": 4.5, "centre_eV": -5.08, "lower_mark_eV": -9.3, "upper_mark_eV": -2.1}, "S 3p": {"electrons_per_atom": 4.0, "centre_eV": -2.06, "lower_mark_eV": -6.5, "upper_mark_eV": -0.1}, "Br 4p": {"electrons_per_atom": 5.0, "centre_eV": -2.53, "lower_mark_eV": -5.5, "upper_mark_eV": -1.0}}, "shares_within_0.3_eV_of_the_valence_band_top_percent": {"S 3p": 55, "C 2p": 36, "Br 4p": 3, "H 1s": 2, "O 2p": 1, "the rest": 3}, "shares_within_0.3_eV_of_the_conduction_band_bottom_percent": {"C 2p": 86, "O 2p": 3, "H 1s": 3, "Br 4p": 1, "the rest": 7}, "shares_of_the_highest_filled_state_percent": {"S 3p": 71, "C 2p": 20, "Br 4p": 4, "H 1s": 1, "O 2p": 1, "the rest": 3}, "shares_of_the_lowest_empty_state_percent": {"C 2p": 88, "H 1s": 3, "O 2p": 2, "the rest": 7}}, "ground_state": {"method": "r²SCAN+rVV10", "program": "our DFT code", "energy_above_hull_meV_per_atom": 183, "magnetic_order": "none"}, "run_times": {"this_property": ["Our DFT code, r²SCAN+rVV10 single point with density of states (62 atoms, 36 k-points, 324-point k-mesh for the density of states): 2.1 min on 16 vCPUs (AMD EPYC)."]}}